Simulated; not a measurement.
{"formula": "La2Ti2O7", "space_group": "C2/m", "property": "Bader charges", "method": {"name": "r²SCAN, with Bader's analysis of the density", "program": "our DFT code", "known_error": "In our tests on over 100 crystals, our DFT code's and VASP's mean charges of an element differed by 0.01 e in the median, and by about 0.3 e at most, in perchlorates, where our DFT code's match a calculation with all the electrons."}, "notes": ["A Bader charge is not an oxidation state: in a salt it's usually smaller, and in an alloy it also counts how the atoms share the space.", "Our own script averages the atoms' charges, and gives any maximum of the density on a bond between two like atoms of a non-metal or metalloid to those atoms.", "The remaining notes are on the crystal's structure and ground state.", "In a wide-gap oxide of Ti, V, Nb, Ta, Mo or W, the gap in r²SCAN is typically 0 to 15% below the measured edge of absorption, by our tests."], "caution": "The crystal's structure or ground state is in some doubt; see the notes after the results.", "values": {"mean_charges_e": {"La": 2.22, "Ti": 2.25, "O": -1.28}, "mean_basin_volumes_Å3": {"La": 20.1, "Ti": 8.3, "O": 17.8}}, "structure": {"cell": {"a": 7.484, "b": 9.592, "c": 5.157, "beta": 101.18}, "sites": [["La", "4g", 0, 0.3005, 0], ["Ti", "4i", 0.2292, 0, 0.418], ["O", "2c", 0, 0, 0.5], ["O", "4i", 0.3955, 0, 0.725], ["O", "8j", 0.2437, 0.1552, 0.2221]], "relaxed_in": "r²SCAN", "starting_structure": "a calculated one from the Alexandria database"}, "ground_state": {"method": "r²SCAN", "program": "our DFT code", "energy_above_hull_meV_per_atom": 88, "magnetic_order": "none"}, "notes_on_the_results": {"notes": ["The remaining notes are on the crystal's structure and ground state.", "The crystal lies 88 meV per atom above another structure of this formula, a measured one (COD 1001022) in space group P2_1."]}, "run_times": {"this_property": ["Our DFT code, r²SCAN single point with Bader charges (11 atoms, 252 k-points): 17 s on 4 vCPUs (AMD EPYC)."]}}